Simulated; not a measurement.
{"formula": "Ca3AlP3", "space_group": "Pnma", "property": "band gap under pressure", "method": {"name": "r²SCAN, from cells of slightly less and more volume with the shape and atoms relaxed, at 0 K", "program": "dft", "known_error": "In our tests of r²SCAN on nine mostly stiff crystals without moments, the gap's dE/d ln V was on average 1.0 eV from the measured one and its dE/dP 7 meV per GPa, though a soft crystal's error per GPa can be many times that."}, "notes": ["The remaining notes are on the crystal's structure and ground state.", "The gap in r²SCAN is typically 20 to 30% too narrow, by our tests."], "caution": "The crystal's structure or ground state is in some doubt; see the notes after the results.", "structure": {"cell": {"a": 11.985, "b": 4.072, "c": 13.081}, "sites": [["Ca", "4c", 0.0716, 0.25, 0.1043], ["Ca", "4c", 0.2732, 0.25, 0.2902], ["Ca", "4c", 0.3548, 0.25, 0.001], ["Al", "4c", 0.0568, 0.25, 0.7027], ["P", "4c", 0.0414, 0.25, 0.3506], ["P", "4c", 0.0976, 0.25, 0.8822], ["P", "4c", 0.24, 0.25, 0.6271]], "relaxed_in": "r²SCAN", "starting_structure": "a calculated one from the Alexandria database"}, "values": {"gap_slope_with_pressure_meV_per_GPa": -38.3, "gap_slope_with_log_volume_eV": 2.07, "least_direct_gap_slope_with_log_volume_eV": 2.07, "hydrostatic_bulk_modulus_GPa": 53.9}, "ground_state": {"method": "r²SCAN", "program": "dft", "energy_above_hull_meV_per_atom": 0, "band_gap_eV": 1.2, "magnetic_order": "none"}, "notes_on_the_results": {"notes": ["With 2% less and more volume (steps of 0.02 in ln V), and the shape and atoms relaxed, the pressure changes by +1.13 and −1.02 GPa, which is a bulk modulus of 53.9 GPa. Each 1% of volume changes a by 0.42%, b by 0.20% and c by 0.38%.", "The r²SCAN gap changes by −42 meV when squeezed and by +40 meV when stretched, so dE/d ln V is 2.07 eV and dE/dP is −38.3 meV per GPa.", "The gap stays direct, so the least direct gap has nearly the same slope.", "The remaining notes are on the crystal's structure and ground state.", "Learned potentials relaxed some other structures of this formula and put them higher, and DFT didn't calculate them, so one may still be lower."]}, "run_times": {"this_property": ["r²SCAN relaxation in a fixed cell, 6 runs (28 atoms, 84 k-points): from 24 s (3 steps) to 46 s (5 steps) on 16 vCPUs (AMD EPYC), summing to 3.6 min.", "r²SCAN single point with band energies, 3 runs (28 atoms, 20 k-points, bands at 14 k-points): 11 s each on 16 vCPUs (AMD EPYC), summing to 33 s.", "Together these used 66 vCPU-minutes."]}}